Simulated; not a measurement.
{"formula": "Hf2TiIn", "space_group": "P4/mmm", "property": "magnetic ground state among collinear orders", "method": {"name": "r²SCAN", "program": "dft", "known_error": "On metals with no moment on V to Ni or in an f shell in our tests, it told rightly whether a magnet has a net moment or is an antiferromagnet in 4 of 7, gave moments to 7 of 18 that have no magnetic order, and made weak magnets' moments several times too large. Its competing phases and elements may have used any of our builds. Put on one zero, their energies agreed within 0.13 meV per atom in nine of ten, but about one magnetic run in fifty ended in another state."}, "notes": ["The moments are spins alone, and a site's is that within a sphere whose radius is about 0.4 of its atom's shortest bond.", "The values with spin–orbit coupling rest on a further run, with no atom moved and the spins started along c. All the others leave it out.", "r²SCAN can give a metal moments that are too large, or that the real one lacks, and can choose the wrong order."], "caution": "Some of these results are doubtful; see the notes after them.", "values": {"magnetic_order": "antiferromagnetic", "kind_of_order_is_decided_in_this_method": true, "net_moment_μB_per_formula_unit": 0.0, "site_moments_μB": {"Ti": [1.4, -1.4], "In": [0.04, -0.04]}, "with_spin_orbit": {"sizes_of_spin_moments_μB": {"Ti": 1.39}}, "without_it_on_the_same_k_points": {"sizes_of_spin_moments_μB": {"Ti": 1.39}}, "list_of_orders": [{"order": "the ground state's order (spins opposed in all of the Ti–Ti pairs at 3.53 Å and none at 6.69 Å)", "energy_meV_per_magnetic_atom": -75}, {"order": "spins opposed in all of the Ti–Ti pairs at 3.53 Å and half at 6.69 Å", "energy_meV_per_magnetic_atom": -64}, {"order": "spins opposed in all of the Ti–Ti pairs at 3.53 Å and all at 6.69 Å", "energy_meV_per_magnetic_atom": -61}, {"order": "spins opposed in half of the Ti–Ti pairs at 3.53 Å and none at 6.69 Å", "energy_meV_per_magnetic_atom": -0.5}, {"order": "parallel spins (1.1 μB on Ti)", "energy_meV_per_magnetic_atom": 0}]}, "structure": {"cell": {"a": 3.502, "c": 6.808}, "sites": [["Hf", "2g", 0, 0, 0.2393], ["Ti", "1c", 0.5, 0.5, 0], ["In", "1d", 0.5, 0.5, 0.5]], "relaxed_in": "r²SCAN", "starting_structure": "a calculated one from the Alexandria database"}, "ground_state": {"method": "r²SCAN", "program": "dft", "energy_above_hull_meV_per_atom": 18}, "notes_on_the_results": {"notes": ["By their coarse meshes of k-points, the list's energies can be several meV off.", "Spins are opposed in all of the Ti–Ti pairs at 3.50 Å and in none at 4.95 Å. The spins form alternating (110) layers, 2.5 Å apart.", "This is the lowest state found from eight collinear starts. The list's distances and energies, per Ti, are from rougher runs with fewer k-points, on the structure relaxed from parallel spins. With the two compared states relaxed and with the full k-points, this state lies 103 meV per Ti below parallel spins. The list leaves out further states, from +4.0 up."]}}